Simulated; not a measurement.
{"formula": "K2SiSeS2", "space_group": "C2/m", "property": "effective masses", "method": {"name": "r²SCAN+rVV10 without spin–orbit coupling or phonons, as the bare bands' conductivity masses, averaged over each edge's carriers at 300 K", "program": "The DFT code and BoltzTraP2 26.3.1", "known_error": "In our tests against HSE06 with spin–orbit coupling, r²SCAN's mean masses were 8% off for the electrons of 12 semiconductors and 13% off for the holes of nine, which were mostly too light."}, "notes": ["A carrier's mass is the harmonic mean over directions.", "The distance to the next band is the least at one k-point, among the states within 0.1 eV of the edge.", "Coordinates of k are in the reciprocal axes of the conventional cell.", "The remaining notes are on the crystal's structure and ground state.", "The gap in r²SCAN+rVV10 is typically 20 to 30% too narrow, by our tests."], "structure": {"cell": {"a": 13.222, "b": 6.685, "c": 9.328, "beta": 125.61}, "sites": [["K", "4i", 0.0875, 0, 0.362], ["K", "4i", 0.32, 0, 0.2], ["Si", "4i", 0.3835, 0, 0.819], ["Se", "4i", 0.1994, 0, 0.7761], ["S", "4g", 0, 0.2578, 0], ["S", "4i", 0.3832, 0, 0.5968]], "relaxed_in": "r²SCAN+rVV10", "starting_structure": "a calculated one, made by putting other elements into a structure from the Materials Project or the Crystallography Open Database and relaxing it with the learned potential PET-OMat"}, "values": {"electron_mass_mₑ": 0.88, "electron_masses_by_direction_mₑ": {"along b": 0.64, "at 18° from [101]": 0.68, "at 6° from [10−1]": 2.7}, "electron_density_of_states_mass_mₑ": 1.0, "effective_density_of_conduction_states_at_300_K_per_cm3": 2.6e+19, "conduction_bottom_at": "zone-boundary point k = (1, 0, −0.5)", "distance_to_the_next_conduction_band_eV": 0.89, "hole_mass_mₑ": 2.2, "hole_masses_by_direction_mₑ": {"along b": 1.5, "at 19° from the normal to the ab plane": 1.7, "at 19° from a": 7.5}, "hole_density_of_states_mass_mₑ": 2.6, "effective_density_of_valence_states_at_300_K_per_cm3": 1.1e+20, "valence_top_at": "Γ", "distance_to_the_next_valence_band_eV": 0.07}, "ground_state": {"method": "r²SCAN+rVV10", "program": "dft", "energy_above_hull_meV_per_atom": 3, "magnetic_order": "none"}, "run_times": {"this_property": ["r²SCAN+rVV10 single point with band energies, 5 runs (12 atoms, 36 k-points): from 10 s (bands at 55 k-points) to 17 s (bands at 320 k-points) on 16 vCPUs (AMD EPYC), summing to 70 s.", "BoltzTraP2, band interpolation and Boltzmann transport (12 atoms, 5 bands, 560 irreducible k-points): 5 s on 4 vCPUs (Intel Xeon).", "Together these used 19 vCPU-minutes."]}}